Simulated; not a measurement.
{"material": "amorphous SiO₂/largely crystalline HfO₂ with an oxide layer of 75% Ta and 25% Y", "family": "dipole layers between amorphous silica and largely crystalline hafnia", "design": {"dopant": "Ta", "codopant": "Y", "share": 25}, "added_cations_1e14_per_cm2": {"Ta": 5.44, "Y": 1.81}, "method": "Learned potentials made this structure. NEP89 quenched the two films, and PET-MAD relaxed them, and then, with every mass set to 25 u, melted the middle of the stack at 5000 K, held it at 3200 K for 4.5 ps, cooled it to 1400 K in 9 ps and then to 100 K, and relaxed it. r²SCAN at 500 eV (PAW, Γ point, dipole correction) then relaxed it for up to 12 steps, towards 0.12 eV/Å. Atoms tagged 0 stayed where the potentials put them, and those tagged 2 moved as one body. The undoped stacks' and crystalline oxides' values were calculated beforehand in the DFT code, with the same PAW files. A threshold shift is the vacuum step of a blank, which is the same stack with a layer of HfO₂, less this stack's.", "check_against_measurements": "This method missed its check: for six elements, differences between mean shifts were 0.32 V off, where 0.25 was allowed and predicting no change gives 0.44. That supports a large change's direction, and not its size. The other quantities are unchecked. Measured with Y alone, in other stacks: −0.14 V for 0.1 nm of its oxide, and −0.22 V for 0.7 nm (Zheng et al., IEEE Transactions on Electron Devices, 2022).", "limits": "There is no silicon channel, gate metal or fixed charge, and the layer was put at the interface by hand. The potentials have no explicit long-range electrostatics. PET-MAD's energies favour large dipoles more than r²SCAN's do, so it probably exaggerates differences between layers. The slab's free faces can set its gap. The melt's height is fixed by an assumed volume for each oxide, which the added thickness mostly repeats.", "note": "This is one small glass. Its step scatters from glass to glass by 0.6 to 1.2 V, depending on the layer, so only the mean of many is a prediction. A state's shares are as the DFT code divides it among the atoms, and another division would give other shares.", "zero_of_the_shifts": "The blank only adds HfO₂ to HfO₂, which should shift nothing, yet its vacuum step lies 0.26 ± 0.05 V from that of the stack with no layer, for an unknown cause. So the zero of these shifts is unsure by about that much, and those from the blank were mostly more negative than the measured ones. This layer's mean shift is negative from the blank and positive from the stack with no layer, so the calculation doesn't show which way it moves a threshold.", "threshold_shift_of_all_cells_V": {"mean": -0.207, "standard_error": 0.069, "cells": 126, "mean_from_the_stack_with_no_layer": 0.056}, "r2SCAN": {"vacuum_step_hafnia_less_silica_eV": -1.915, "slab_gap_eV": 4.037, "highest_filled_state_shares": {"O": 0.95, "Si": 0.0, "Hf": 0.01, "Ta": 0.02, "Y": 0.01}, "lowest_empty_state_shares": {"O": 0.37, "Si": 0.0, "Hf": 0.17, "Ta": 0.44, "Y": 0.02}, "threshold_shift_V": 0.02, "largest_force_left_eV_per_angstrom": 0.043, "dopants": {"Ta": {"effective_coordination_number": 5.02, "oxygen_bond_angstrom": 1.934, "share_of_its_oxygens_on_Si": 0.19, "share_of_its_oxygens_on_Hf": 0.58}, "Y": {"effective_coordination_number": 5.42, "oxygen_bond_angstrom": 2.269, "share_of_its_oxygens_on_Si": 0.08, "share_of_its_oxygens_on_Hf": 0.67}}, "Si_O_Si_bridges": 42, "oxygens_on_one_Si": 12, "O_O_bonds": 0}, "structure_from_the_learned_potentials": {"cell_angstrom": [10.5, 10.5, 30.0], "elements": "O O O O Si Si O Si Si Si Si O O Si O O O O Si O O O Si O O O Si Si O Si Si Si Si O O O O Si O O O Si O Si O O O O Si O O O O O O Si Si O Si O O O O O Si O O O O Si O O Hf O O O O O O O O O O O O O O Hf O Hf O Hf O O Hf O O O O O Hf Hf O Hf O O O O O Hf O Hf Hf Hf O Hf O Hf O Hf O O O O O O Hf Hf Hf O Hf O O O Hf Hf Hf O O O O Hf Hf O Ta O Ta Y O O O Ta Ta O O Ta O O O Ta O O O O O O Y O O O", "tags": "11100110101111110100100100100100010101110111101110000011010011101010010111211112112221122211221212112121222222211222121212121112221211212112111211111111111111111111111111", "positions_angstrom": [[9.692, 2.55, 12.904], [8.391, 5.798, 13.109], [3.142, 0.649, 14.851], [1.158, 9.436, 7.431], [10.282, 9.322, 8.237], [8.213, 7.87, 17.337], [10.157, 1.398, 10.597], [3.871, 9.848, 6.745], [9.969, 2.817, 11.352], [7.702, 5.45, 6.697], [3.63, 0.323, 9.571], [4.471, 7.102, 11.184], [0.956, 6.315, 10.522], [9.332, 7.018, 13.686], [1.168, 10.435, 12.18], [0.812, 3.71, 10.987], [6.388, 6.367, 6.498], [8.247, 1.211, 15.276], [8.786, 3.986, 9.09], [4.925, 8.612, 6.575], [10.234, 4.679, 8.883], [4.45, 1.598, 9.067], [5.206, 7.167, 7.258], [6.626, 9.658, 12.323], [5.641, 7.363, 8.823], [8.546, 9.056, 5.657], [3.789, 7.691, 12.538], [4.771, 2.083, 7.554], [7.656, 3.997, 5.962], [0.986, 4.875, 9.828], [1.164, 9.407, 5.819], [3.706, 4.853, 8.154], [9.131, 0.048, 6.06], [4.775, 5.011, 9.408], [3.899, 6.18, 7.218], [8.648, 3.518, 10.623], [9.299, 10.493, 7.69], [6.862, 5.753, 12.58], [5.302, 1.474, 12.694], [1.452, 5.584, 13.001], [9.624, 7.906, 7.777], [6.906, 8.656, 13.591], [2.27, 7.954, 12.039], [5.206, 3.011, 13.328], [4.549, 10.27, 10.762], [0.422, 7.996, 5.411], [2.145, 0.752, 10.0], [3.731, 6.654, 13.79], [5.419, 6.362, 10.09], [3.931, 3.467, 7.322], [6.352, 2.299, 7.421], [4.395, 0.877, 6.51], [0.125, 0.099, 5.354], [2.744, 9.601, 5.561], [8.446, 8.364, 13.884], [0.758, 0.233, 10.643], [9.46, 7.758, 6.141], [5.327, 1.013, 16.934], [7.792, 2.586, 6.768], [8.871, 6.288, 5.921], [6.742, 5.982, 10.964], [6.135, 4.293, 12.846], [4.193, 9.263, 13.02], [8.246, 1.367, 5.778], [5.176, 10.389, 12.238], [8.867, 2.793, 7.979], [3.649, 3.484, 13.05], [2.251, 5.004, 8.852], [7.91, 5.144, 8.302], [1.121, 6.84, 12.011], [3.472, 9.816, 8.333], [0.118, 9.488, 9.813], [1.063, 2.725, 18.191], [1.695, 9.654, 17.124], [1.253, 9.468, 24.643], [1.147, 3.279, 14.629], [0.26, 9.33, 20.541], [6.851, 8.813, 17.4], [8.222, 6.367, 16.838], [6.495, 5.97, 24.646], [2.85, 7.794, 19.055], [0.327, 5.96, 20.404], [1.567, 7.718, 22.826], [9.31, 9.473, 24.594], [9.307, 5.977, 24.601], [3.442, 4.6, 15.737], [0.111, 2.854, 20.036], [5.348, 0.72, 24.215], [4.098, 4.227, 22.633], [7.94, 5.973, 23.124], [5.075, 3.874, 18.544], [6.853, 9.161, 19.503], [4.097, 0.72, 22.628], [6.823, 4.222, 22.83], [0.599, 8.034, 16.305], [6.822, 0.721, 22.83], [2.453, 4.213, 18.943], [4.053, 5.98, 24.592], [8.306, 6.052, 21.075], [5.8, 7.454, 19.636], [5.351, 4.222, 24.218], [4.052, 0.737, 20.565], [6.821, 7.722, 22.833], [3.912, 3.987, 20.303], [1.57, 0.72, 22.826], [9.35, 0.721, 22.64], [9.309, 2.471, 24.595], [6.496, 9.472, 24.646], [1.568, 4.224, 22.821], [2.685, 9.469, 23.11], [4.054, 9.472, 24.583], [6.88, 2.616, 19.104], [4.167, 7.828, 20.544], [0.105, 0.72, 24.221], [9.349, 4.224, 22.641], [5.347, 7.721, 24.219], [7.502, 0.669, 18.732], [0.106, 4.22, 24.222], [8.413, 7.838, 18.966], [0.103, 7.718, 24.225], [8.187, 9.397, 20.981], [1.252, 5.966, 24.644], [2.621, 2.006, 17.207], [1.252, 2.473, 24.637], [5.362, 9.732, 20.681], [2.853, 2.416, 20.97], [8.848, 4.49, 17.007], [2.688, 5.971, 23.113], [7.938, 9.472, 23.122], [4.055, 2.472, 24.582], [9.402, 4.356, 20.541], [6.496, 2.471, 24.642], [3.385, 0.046, 18.792], [2.791, 9.525, 20.972], [7.94, 2.471, 23.121], [9.621, 7.618, 20.54], [2.687, 2.473, 23.108], [0.786, 0.729, 18.948], [8.094, 2.544, 20.893], [9.35, 7.718, 22.64], [8.165, 4.196, 18.97], [1.614, 6.071, 18.753], [7.001, 0.108, 16.331], [4.097, 7.72, 22.63], [1.716, 10.304, 13.984], [6.249, 7.152, 13.298], [5.264, 3.93, 16.568], [9.592, 0.806, 20.405], [9.232, 8.867, 16.593], [10.254, 7.511, 12.456], [2.002, 6.636, 16.799], [2.438, 4.433, 14.13], [1.608, 9.471, 19.106], [6.357, 9.467, 14.871], [10.201, 6.731, 14.998], [9.708, 2.357, 14.853], [5.423, 2.924, 14.918], [3.331, 5.909, 20.836], [0.143, 4.826, 17.941], [3.523, 0.296, 16.77], [5.699, 5.644, 16.337], [4.166, 9.065, 16.507], [0.328, 0.619, 14.791], [10.058, 2.582, 16.853], [0.43, 7.87, 18.514], [5.345, 2.294, 20.386], [3.999, 7.044, 15.894], [7.038, 3.224, 17.047], [1.688, 8.61, 14.688], [8.837, 3.981, 15.083]]}, "structure_after_r2SCAN": {"cell_angstrom": [10.5, 10.5, 30.0], "elements": "O O O O Si Si O Si Si Si Si O O Si O O O O Si O O O Si O O O Si Si O Si Si Si Si O O O O Si O O O Si O Si O O O O Si O O O O O O Si Si O Si O O O O O Si O O O O Si O O Hf O O O O O O O O O O O O O O Hf O Hf O Hf O O Hf O O O O O Hf Hf O Hf O O O O O Hf O Hf Hf Hf O Hf O Hf O Hf O O O O O O Hf Hf Hf O Hf O O O Hf Hf Hf O O O O Hf Hf O Ta O Ta Y O O O Ta Ta O O Ta O O O Ta O O O O O O Y O O O", "tags": "11100110101111110100100100100100010101110111101110000011010011101010010111211112112221122211221212112121222222211222121212121112221211212112111211111111111111111111111111", "positions_angstrom": [[9.607, 2.608, 12.922], [8.227, 5.773, 13.155], [2.971, 0.623, 14.892], [1.158, 9.436, 7.431], [10.282, 9.322, 8.237], [8.049, 7.912, 17.369], [10.078, 1.4, 10.64], [3.871, 9.848, 6.745], [9.919, 2.835, 11.368], [7.702, 5.45, 6.697], [3.549, 0.364, 9.543], [4.353, 7.103, 11.187], [0.903, 6.288, 10.528], [9.176, 7.0, 13.69], [1.213, 10.492, 12.123], [0.784, 3.692, 10.993], [6.388, 6.367, 6.498], [8.08, 1.215, 15.26], [8.786, 3.986, 9.09], [4.925, 8.612, 6.575], [10.242, 4.649, 8.869], [4.45, 1.598, 9.067], [5.206, 7.167, 7.258], [6.467, 9.64, 12.311], [5.641, 7.363, 8.823], [8.546, 9.056, 5.657], [3.663, 7.667, 12.558], [4.771, 2.083, 7.554], [7.656, 3.997, 5.962], [0.984, 4.854, 9.824], [1.164, 9.407, 5.819], [3.706, 4.853, 8.154], [9.131, 0.048, 6.06], [4.751, 5.02, 9.42], [3.899, 6.18, 7.218], [8.619, 3.552, 10.627], [9.299, 10.493, 7.69], [6.707, 5.745, 12.612], [5.155, 1.46, 12.734], [1.303, 5.56, 13.024], [9.624, 7.906, 7.777], [6.756, 8.654, 13.59], [2.135, 7.93, 12.088], [5.048, 2.997, 13.358], [4.339, 10.294, 10.813], [0.422, 7.996, 5.411], [2.047, 0.841, 9.868], [3.59, 6.63, 13.821], [5.347, 6.388, 10.1], [3.931, 3.467, 7.322], [6.352, 2.299, 7.421], [4.395, 0.877, 6.51], [0.125, 0.099, 5.354], [2.744, 9.601, 5.561], [8.295, 8.354, 13.87], [0.722, 0.277, 10.606], [9.46, 7.758, 6.141], [5.106, 1.033, 16.945], [7.792, 2.586, 6.768], [8.871, 6.288, 5.921], [6.645, 6.004, 11.003], [5.957, 4.29, 12.85], [4.061, 9.234, 13.052], [8.246, 1.367, 5.778], [5.018, 10.379, 12.26], [8.867, 2.793, 7.979], [3.477, 3.448, 13.119], [2.251, 5.004, 8.852], [7.91, 5.144, 8.302], [0.99, 6.809, 12.026], [3.472, 9.816, 8.333], [0.104, 9.498, 9.816], [0.854, 2.727, 18.234], [1.493, 9.652, 17.169], [1.014, 9.482, 24.69], [0.985, 3.31, 14.711], [0.036, 9.333, 20.586], [6.694, 8.866, 17.403], [8.079, 6.393, 16.911], [6.257, 5.984, 24.693], [2.624, 7.802, 19.116], [0.096, 5.967, 20.441], [1.329, 7.732, 22.874], [9.072, 9.487, 24.641], [9.068, 5.992, 24.648], [3.311, 4.583, 15.788], [-0.119, 2.868, 20.071], [5.109, 0.735, 24.262], [3.859, 4.242, 22.68], [7.701, 5.988, 23.171], [4.871, 3.887, 18.571], [6.628, 9.19, 19.521], [3.859, 0.735, 22.675], [6.584, 4.237, 22.878], [0.439, 8.012, 16.32], [6.584, 0.736, 22.877], [2.241, 4.207, 18.987], [3.815, 5.994, 24.638], [8.071, 6.067, 21.115], [5.554, 7.491, 19.602], [5.113, 4.236, 24.265], [3.83, 0.745, 20.61], [6.583, 7.736, 22.88], [3.693, 3.988, 20.335], [1.332, 0.735, 22.873], [9.111, 0.736, 22.687], [9.071, 2.486, 24.642], [6.258, 9.486, 24.693], [1.329, 4.238, 22.868], [2.447, 9.484, 23.157], [3.816, 9.487, 24.63], [6.678, 2.638, 19.15], [3.952, 7.847, 20.58], [-0.134, 0.734, 24.268], [9.11, 4.238, 22.688], [5.108, 7.735, 24.266], [7.304, 0.705, 18.769], [-0.133, 4.235, 24.269], [8.21, 7.899, 19.003], [-0.136, 7.733, 24.272], [7.942, 9.402, 21.027], [1.013, 5.981, 24.692], [2.402, 1.977, 17.264], [1.014, 2.488, 24.684], [5.144, 9.742, 20.723], [2.632, 2.426, 21.012], [8.654, 4.488, 17.039], [2.449, 5.986, 23.16], [7.699, 9.486, 23.169], [3.816, 2.487, 24.629], [9.182, 4.371, 20.596], [6.258, 2.486, 24.689], [3.186, 0.027, 18.839], [2.562, 9.538, 21.019], [7.701, 2.486, 23.168], [9.394, 7.632, 20.585], [2.448, 2.487, 23.155], [0.565, 0.736, 18.994], [7.865, 2.57, 20.95], [9.111, 7.733, 22.687], [7.975, 4.213, 19.009], [1.409, 6.071, 18.795], [6.8, 0.156, 16.326], [3.858, 7.734, 22.677], [1.578, 10.292, 13.965], [6.088, 7.147, 13.326], [5.092, 3.918, 16.595], [9.366, 0.814, 20.441], [9.092, 8.878, 16.623], [10.102, 7.456, 12.447], [1.862, 6.64, 16.845], [2.284, 4.436, 14.18], [1.385, 9.471, 19.144], [6.212, 9.482, 14.868], [10.032, 6.723, 15.015], [9.539, 2.37, 14.865], [5.306, 2.914, 14.942], [3.125, 5.916, 20.869], [-0.039, 4.834, 17.948], [3.316, 0.28, 16.807], [5.581, 5.62, 16.369], [3.984, 9.052, 16.558], [0.18, 0.642, 14.716], [9.876, 2.58, 16.866], [0.225, 7.857, 18.552], [5.12, 2.297, 20.414], [3.883, 7.03, 15.932], [6.861, 3.186, 17.1], [1.49, 8.612, 14.7], [8.644, 3.982, 15.115]]}, "run_times": ["melt and quench of 2 cells with the learned potential PET-MAD, 64 runs (170 atoms): 2,291 to 6,774 s each on 4 vCPUs (AMD EPYC, Intel Xeon).", "r²SCAN relaxation, 128 runs (170 atoms): 118 to 1,296 s each on 16 vCPUs (AMD EPYC, Intel Xeon).", "HSE06 single point, 4 runs (170 atoms): 442 to 1,157 s each on 16 vCPUs (AMD EPYC)."]}